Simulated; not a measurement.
{"formula": "In3Se4", "space_group": "R-3m", "property": "lattice thermal conductivity", "of": {"temperature_K": 300}, "method": {"name": "the phonons' Boltzmann equation with three-phonon, four-phonon and isotope scattering but none by electrons, and wave-like tunnelling between branches, on forces from r²SCAN+rVV10", "program": "The DFT code, phono3py 4.13 and FourPhonon 1.3, with our own scripts for the force constants", "known_error": "In our test on six metals, against the lattice's part in published calculations that have the electrons' scattering, three came within 15% and three were about 2 to 4 times too high, and four carbides and nitrides that we checked for their high values were 4 to 9 times too high."}, "notes": ["The conductivity is a mean over directions, for the perfect lattice as it is at 0 K, whether or not that survives to this temperature.", "The force constants were fitted to the forces in 114 randomly displaced supercells, without the long-range forces of Born charges, which need a gap.", "Across weak bonds the value is the least sure: in three layered crystals, other random supercells moved it by 11 to 24%, and the ratio of the best direction to the worst by up to 37%.", "The strongest bonds set the cubic forces' share, which says little of a loosely held atom.", "The carriers' medians are weighted by the heat that each mode carries, and that of the free path needn't be the product of the other two. These medians follow whichever modes still carry the heat, so more scattering can raise them.", "The carriers' speed along a direction is only its part that way, and the figures that name no direction are of the mean.", "Branches are counted from the lowest at each wavevector.", "The phonons' mesh has 1,521 wavevectors, and a listed mode's share of the heat is that of all its equivalent wavevectors together. The modes nearest Γ also stand for the longer waves that the mesh misses, so their shares, and those of the lowest frequencies, depend on the mesh. The four-phonon rates are sampled at random, so the lifetime and share of a mode that is scattered mostly that way can be far off.", "Tunnelling between branches is in the conductivity, and is left out of the shares of the heat and of the medians. Tunnelling isn't calculated again for any figure in grains, with one isotope or without four-phonon scattering.", "The grains' walls are taken to scatter every phonon.", "The heat capacity and the diffusivity too are the vibrations' alone.", "The supercells' electrons are smeared by 0.2 eV, which weakens any anomaly that comes from the Fermi surface.", "Wavevectors q are in the reciprocal axes of the conventional cell."], "caution": "Some of these results are doubtful; see the notes after them.", "values": {"conductivity_W_per_m_K": 0.88, "conductivity_by_axis_W_per_m_K": {"a": 1.1, "b": 1.1, "c": 0.48}, "isotopically_pure_conductivity_W_per_m_K": 0.89, "conductivity_in_100_nm_grains_W_per_m_K": 0.77, "lattice_thermal_diffusivity_mm2_per_s": 0.55, "isochoric_heat_capacity_MJ_per_m3_K": 1.59, "heat_carriers": {"median_free_path_nm": 4.0, "median_speed_km_per_s": 1.5, "median_lifetime_ps": 2.7, "percent_of_heat_capacity_that_carries_half_the_heat": 3.5}, "heat_carriers_along_the_best_direction": {"median_speed_km_per_s": 1.1, "median_lifetime_ps": 2.3, "percent_of_heat_capacity_that_carries_half_the_heat": 3.3}, "heat_carriers_along_the_worst_direction": {"median_speed_km_per_s": 1.4, "median_lifetime_ps": 59, "percent_of_heat_capacity_that_carries_half_the_heat": 0.03}, "frequency_below_which_heat_is_carried_cm-1": {"50%": 46, "90%": 127}, "percent_of_heat_by_frequency_cm-1": {"0 to 20": 23, "20 to 40": 19, "40 to 60": 22, "60 to 80": 16, "80 to 100": 4, "100 to 120": 2, "120 to 140": 4, "140 to 160": 2, "160 to 180": 2, "over 180": 4}, "percent_of_heat_by_branch": {"1": 15, "2": 15, "3": 19, "4": 8, "5": 8, "6": 6, "7 to 21": 27}, "modes_that_carry_the_most_heat": [{"branch": 3, "at": "q = (0, 0, 1/3)", "equivalent_wavevectors": 2, "frequency_cm-1": 8, "speed_km_per_s": 2.7, "lifetime_ps": 320, "percent_of_heat": 6.1}, {"branch": 1, "at": "q = (1/13, 0, 2/3)", "equivalent_wavevectors": 6, "frequency_cm-1": 17, "speed_km_per_s": 1.6, "lifetime_ps": 45, "percent_of_heat": 2.0}, {"branch": 1, "at": "q = (1/13, 0, 1/3)", "equivalent_wavevectors": 6, "frequency_cm-1": 13, "speed_km_per_s": 1.7, "lifetime_ps": 22, "percent_of_heat": 1.5}, {"branch": 3, "at": "q = (1/13, 0, 0)", "equivalent_wavevectors": 6, "frequency_cm-1": 27, "speed_km_per_s": 3.1, "lifetime_ps": 5.0, "percent_of_heat": 1.3}, {"branch": 2, "at": "q = (0, 0, 1/3)", "equivalent_wavevectors": 2, "frequency_cm-1": 4, "speed_km_per_s": 1.4, "lifetime_ps": 250, "percent_of_heat": 1.3}, {"branch": 1, "at": "q = (0, 0, 1/3)", "equivalent_wavevectors": 2, "frequency_cm-1": 4, "speed_km_per_s": 1.4, "lifetime_ps": 250, "percent_of_heat": 1.3}, {"branch": 2, "at": "q = (1/13, 0, 1/3)", "equivalent_wavevectors": 6, "frequency_cm-1": 16, "speed_km_per_s": 1.9, "lifetime_ps": 14, "percent_of_heat": 1.3}, {"branch": 3, "at": "q = (0, 0, 2/3)", "equivalent_wavevectors": 2, "frequency_cm-1": 15, "speed_km_per_s": 2.4, "lifetime_ps": 61, "percent_of_heat": 1.1}], "heat_capacity_weighted_anharmonic_linewidth_percent_of_frequency": 4.2, "cubic_forces_at_classical_thermal_displacements_percent_of_harmonic": 22, "four_phonon_percent_of_heat_carrying_phonons_scattering": 20, "tunnelling_percent_of_conductivity": 14}, "structure": {"cell": {"a": 3.997, "c": 38.235}, "sites": [["In", "3a", 0, 0, 0], ["In", "6c", 0, 0, 0.4264], ["Se", "6c", 0, 0, 0.1271], ["Se", "6c", 0, 0, 0.2906]], "relaxed_in": "r²SCAN+rVV10", "starting_structure": "a calculated one from the Materials Cloud three-dimensional crystals database, as copied in the data set Massive Atomic Diversity"}, "ground_state": {"method": "r²SCAN+rVV10", "program": "dft", "energy_above_hull_meV_per_atom": 11, "magnetic_order": "none"}, "notes_on_the_results": {"notes": ["In r²SCAN+rVV10 the crystal has no gap, or one of under 0.1 eV. Heat that electrons carry, which is most of a good metal's, is left out, and so is their scattering of phonons. In our test, InAs, InSb and black phosphorus, whose calculated gaps are under 0.1 eV, came within 13% of their measured conductivities. Cu, TiC and θ-TaN came within 15% of the lattice's part in published calculations that have that scattering, but W was 4 times as high. Al was about 2 to 3.5 times as high as published even without it. TiN, HfN, TaC and NbC, which were checked for their high values, were 4 to 9 times as high as published lattice parts.", "The conductivity would be 26% higher without four-phonon scattering, and 3% lower in the relaxation-time approximation.", "At 300 K its phonons are strongly damped. Heat then also shifts their frequencies, which is left out, and can change the value by a third or more.", "A separate calculation of its harmonic spectrum, by frozen waves, found no imaginary mode at its own wavevectors."]}, "run_times": {"this_property": ["Drawing of randomly displaced supercells: 1 s on 4 vCPUs (AMD EPYC).", "r²SCAN+rVV10 single point, 118 runs: from 13 s (21 atoms, 32 k-points) to 96 s (28 atoms, 24 k-points) on 16 vCPUs, summing to 55 min.", "phono3py and FourPhonon, phonon Boltzmann transport with three-phonon scattering and randomly sampled four-phonon processes, after a fit of force constants to given forces (7 atoms, 1,521 three-phonon q-points): 4.0 min on 16 vCPUs (AMD EPYC).", "Together these used 16 vCPU-hours."]}}